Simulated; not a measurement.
{"formula": "Li4Cd", "space_group": "C2/m", "property": "Bader charges", "method": {"name": "r²SCAN, with Bader's analysis of the density", "program": "our DFT code", "known_error": "In our tests on over 100 crystals, our DFT code's and VASP's mean charges of an element differed by 0.01 e in the median, and by about 0.3 e at most, in perchlorates, where our DFT code's match a calculation with all the electrons."}, "notes": ["A Bader charge is not an oxidation state: in a salt it's usually smaller, and in an alloy it also counts how the atoms share the space.", "Our own script averages the atoms' charges, and gives any maximum of the density on a bond between two like atoms of a non-metal or metalloid to those atoms.", "Electrons between the atoms, as in an electride, count as an atom's unless the density has a maximum there.", "The remaining notes are on the crystal's structure and ground state.", "The crystal's structure is within 0.1 Å of space group I4/m."], "structure": {"cell": {"a": 9.349, "b": 4.262, "c": 6.608, "beta": 134.71}, "sites": [["Li", "4i", 0.2072, 0, 0.6041], ["Li", "4i", 0.3966, 0, 0.1892], ["Cd", "2a", 0, 0, 0]], "relaxed_in": "r²SCAN", "starting_structure": "a calculated one from the Alexandria database"}, "values": {"mean_charges_e": {"Li": 0.84, "Cd": -3.35}, "mean_basin_volumes_Å3": {"Li": 4.4, "Cd": 76.1}}, "ground_state": {"method": "r²SCAN", "program": "our DFT code", "energy_above_hull_meV_per_atom": 0, "magnetic_order": "none"}, "run_times": {"this_property": ["Our DFT code, r²SCAN single point with Bader charges (5 atoms, 1,008 k-points): 21 s on 4 vCPUs (Intel Xeon)."]}}